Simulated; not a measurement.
{"formula": "V4Ir5Al", "space_group": "P4/mmm", "property": "magnetic ground state among collinear orders", "method": {"name": "r²SCAN", "program": "dft", "known_error": "On metals of V to Ni other than oxides and halides in our tests, it told rightly whether a magnet has a net moment or is an antiferromagnet in 82 of 96, made strong magnets' net moments 14% too large on average, and gave moments to 13 of 22 that have no magnetic order. Its competing phases and elements may have used any of our builds. Put on one zero, their energies agreed within 0.13 meV per atom in nine of ten, but about one magnetic run in fifty ended in another state."}, "notes": ["The moments are spins alone, and a site's is that within a sphere whose radius is about 0.4 of its atom's shortest bond.", "A label such as V1 counts that element's sites, in the structure's order.", "The values with spin–orbit coupling rest on a further run, with no atom moved and the spins started along c. All the others leave it out.", "Plain r²SCAN's moments in the antiferromagnetic metals that we tested were about right where the measured ones are large, but 1 to 2 μB too high where those are about 2 μB or less. Plain r²SCAN also gives moments, small or large, to many metals that have no magnetic order."], "caution": "Some of these results are doubtful; see the notes after them.", "structure": {"cell": {"a": 2.787, "c": 17.642}, "sites": [["V", "2g", 0, 0, 0.1015], ["V", "2g", 0, 0, 0.3053], ["Ir", "1c", 0.5, 0.5, 0], ["Ir", "2h", 0.5, 0.5, 0.2023], ["Ir", "2h", 0.5, 0.5, 0.4045], ["Al", "1b", 0, 0, 0.5]], "relaxed_in": "r²SCAN", "starting_structure": "a calculated one from the Alexandria database"}, "values": {"magnetic_order": "antiferromagnetic", "kind_of_order_is_decided_in_this_method": true, "net_moment_μB_per_formula_unit": 0.0, "site_moments_μB": {"V1": [0.76, -0.76], "V2": [0.7, -0.7]}, "with_spin_orbit": {"sizes_of_spin_moments_μB": {"V": 0.72}}, "without_it_on_the_same_k_points": {"sizes_of_spin_moments_μB": {"V": 0.73}}, "list_of_orders": [{"order": "the ground state's order (spins opposed in half of the V1–V1 pairs at 2.79 Å, none at 3.58 Å, none of the V1–V2 pairs at 3.58 Å and none of the V2–V2 pairs at 6.86 Å)", "energy_meV_per_magnetic_atom": -11.7}, {"order": "spins opposed in none of the V1–V1 pairs at 2.79 Å, none at 3.58 Å, none of the V1–V2 pairs at 3.58 Å and all of the V2–V2 pairs at 6.86 Å", "energy_meV_per_magnetic_atom": -1.1}, {"order": "spins opposed in none of the V1–V1 pairs at 2.79 Å, all at 3.58 Å, none of the V1–V2 pairs at 3.58 Å and all of the V2–V2 pairs at 6.86 Å", "energy_meV_per_magnetic_atom": -0.8}, {"order": "parallel spins", "energy_meV_per_magnetic_atom": 0}]}, "ground_state": {"method": "r²SCAN", "program": "dft", "energy_above_hull_meV_per_atom": 36}, "notes_on_the_results": {"notes": ["By their coarse meshes of k-points, the list's energies can be several meV off.", "Spins are opposed in half of the V1–V1 pairs at 2.79 Å and in half of the V2–V2 pairs at 2.79 Å. The spins form (110) layers 2.0 Å apart, two up and two down.", "This is the lowest state found from 28 collinear starts. The list's distances and energies, per V, are from rougher runs with fewer k-points, on the structure relaxed from parallel spins. With the two compared states relaxed and with the full k-points, this state lies 11.2 meV per V below parallel spins. The list leaves out further states, from −0.5 up.", "In its magnetic order, a distortion shifts atoms by up to 0.02 Å, which is averaged out in the structure that is given."]}}